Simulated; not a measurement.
{"series": "Loss of NMe2 from Ga(NMe2)ₙMe₃₋ₙ as a radical, in the gas", "what_changes": "the number of NMe2 ligands, n", "about": "These values are gathered from the members' own records, and the series may have further members that aren't given here. A pair of members is compared in the methods that have both. The methods disagree on it if two put it in opposite orders, each by more than any stated margin, and it's otherwise too close to tell if one is within that margin. Signs are counted likewise. A percentage is null where the mean size is within the margin. Agreement between methods doesn't show that they're right.", "quantities": [{"quantity": "the reaction's enthalpy at 298 K, in kJ/mol", "methods_and_checks": ["Single points, in Gaussian bases, on PBE0-D3(BJ) structures, with shared vibrational and spin–orbit terms. CCSD(T) is in a triple-zeta basis, with MP2's correction to quadruple zeta. A member may never have been made. The check that follows covers only the members that are marked as within it. On 36 measured main-group bond enthalpies (nearly all to H, halogens or alkyls, and none of them to Ga or In), ωB97M-V is off by a mean of 10 kJ/mol (3.1%), and passes the marks that were set beforehand."], "members": [{"member": "GaMe2(NMe2)", "ωB97M-V": 333.3, "PBE0-D3(BJ)": 320.5, "r²SCAN-D4": 311.5, "ωB97M(2)": 345.0, "CCSD(T)": 347.7}, {"member": "GaMe(NMe2)2", "ωB97M-V": 311.8, "PBE0-D3(BJ)": 297.1, "r²SCAN-D4": 284.0, "ωB97M(2)": 319.7, "CCSD(T)": 322.5}, {"member": "Ga(NMe2)3", "ωB97M-V": 309.8, "PBE0-D3(BJ)": 293.3, "r²SCAN-D4": 276.2, "ωB97M(2)": 317.2, "CCSD(T)": 320.3}], "agreement": {"margin": 4.0, "all methods": {"on_each_member's_sign": {"agree": 3, "disagree": 0}, "on_each_pair's_order": {"agree": 2, "disagree": 0, "too_close_to_tell": 1}}, "PBE0-D3(BJ) against ωB97M-V": {"on_each_member's_sign": {"agree": 3, "disagree": 0}, "on_each_pair's_order": {"agree": 2, "disagree": 0, "too_close_to_tell": 1}, "mean_difference": -14.7, "mean_absolute_difference_as_percent_of_the_mean_size": 4.6, "mean_absolute_difference_in_changes_between_members_as_percent_of_their_mean_size": 15.7}, "r²SCAN-D4 against ωB97M-V": {"on_each_member's_sign": {"agree": 3, "disagree": 0}, "on_each_pair's_order": {"agree": 2, "disagree": 0, "too_close_to_tell": 1}, "mean_difference": -27.7, "mean_absolute_difference_as_percent_of_the_mean_size": 8.7, "mean_absolute_difference_in_changes_between_members_as_percent_of_their_mean_size": 50.2}, "ωB97M(2) against ωB97M-V": {"on_each_member's_sign": {"agree": 3, "disagree": 0}, "on_each_pair's_order": {"agree": 2, "disagree": 0, "too_close_to_tell": 1}, "mean_difference": 9.0, "mean_absolute_difference_as_percent_of_the_mean_size": 2.8, "mean_absolute_difference_in_changes_between_members_as_percent_of_their_mean_size": 18.3}, "CCSD(T) against ωB97M-V": {"on_each_member's_sign": {"agree": 3, "disagree": 0}, "on_each_pair's_order": {"agree": 2, "disagree": 0, "too_close_to_tell": 1}, "mean_difference": 11.9, "mean_absolute_difference_as_percent_of_the_mean_size": 3.7, "mean_absolute_difference_in_changes_between_members_as_percent_of_their_mean_size": 16.6}}}, {"quantity": "the length of the bond that breaks, in Å", "methods_and_checks": ["Relaxed in PBE0-D3(BJ), in the DFT code. On 33 measured gas-phase bond lengths, PBE0-D3(BJ) is off by a mean of 0.009 Å (0.5%), and passes the marks that were set beforehand."], "members": [{"member": "GaMe2(NMe2)", "PBE0-D3(BJ)": 1.824}, {"member": "GaMe(NMe2)2", "PBE0-D3(BJ)": 1.822}, {"member": "Ga(NMe2)3", "PBE0-D3(BJ)": 1.816}]}]}